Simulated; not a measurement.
{"formula": "La3Mg3Ir2Au", "space_group": "P-62m", "property": "optical response and colour of a metal", "method": {"name": "r²SCAN", "program": "dft", "known_error": "In our tests on 21 metals, its reflectance near 633 nm missed the measured one by 4 percentage points in the median, but by 19 to 28 in copper, TiN and AuAl₂, and in an earlier test by 38 in VN."}, "notes": ["The spectrum is that of independent particles, without local fields or spin–orbit coupling. The free electrons' damping isn't calculated, but taken as 0.1 eV. The transitions between bands are smeared by 0.1 eV, and their lifetimes, which would smooth peaks and dips, are left out.", "A reflectance is a flat surface's at normal incidence, and the colour is that of its mirror reflection in daylight. They and ε are means over polarisations. The film is free-standing and has that mean ε, and the sunlight is AM1.5G. The sphere is far smaller than the wavelength, and a value for a range is a mean over photon energy.", "r²SCAN misplaces the f levels of La, so the transitions from or to them are unreliable.", "The lowest plasmon is taken as the first energy at which ε₁ rises through zero with an ε₂ under 2, or under 5 if that zero is sharp. The strongest peak of energy loss can lie far higher. Over 8 eV ε₁ often grazes zero, so the plasmon can be many eV wide, and another zero could have counted. Its energy hasn't been tested against measurement."], "structure": {"cell": {"a": 7.617, "c": 4.151}, "sites": [["La", "3f", 0.4261, 0, 0], ["Mg", "3g", 0.7579, 0, 0.5], ["Ir", "2d", "1/3", "2/3", 0.5], ["Au", "1a", 0, 0, 0]], "relaxed_in": "r²SCAN", "starting_structure": "a calculated one from the Open Quantum Materials Database"}, "values": {"unscreened_plasma_energy_of_free_electrons_eV": 3.1, "least_unscreened_plasma_energy_over_polarisations_eV": 2.56, "polarisation_of_plasmon_and_onset": "along c", "lowest_plasmon_eV": 12.35, "interband_onset_eV": null, "reflectance_percent": {"450 nm": 54, "550 nm": 55, "633 nm": 58, "650 nm": 59}, "permittivity_at_633_nm": {"ε1": -4.1, "ε2": 21}, "interband_ε2": {"0.5 eV": 87, "0.75 eV": 50, "1 eV": 37, "1.25 eV": 30, "1.5 eV": 24, "2 eV": 20, "3 eV": 13, "5 eV": 6.7}, "plasmonic_quality_−ε1/ε2_at_633_nm": 0.2, "colour_CIELAB": {"L*": 79, "a*": 1, "b*": 1, "C*": 2}, "sunlight_absorbed_by_an_opaque_piece_percent": 40, "daylight_through_a_10_nm_film_percent": 24, "width_of_hyperbolic_range_eV": 0.0, "absorption_of_a_small_sphere_in_water_um2_per_um3": {"400 to 700 nm": 17, "700 to 1350 nm": 5.3}, "mean_interband_ε2_from_800_to_2500_nm": 41}, "ground_state": {"method": "r²SCAN", "program": "dft", "energy_above_hull_meV_per_atom": 0, "magnetic_order": "none"}, "notes_on_the_results": {"notes": ["The free electrons' plasma energy is 3.10 eV (2.6 across c and 4.0 along c). The plasmon is given for light polarised along c, where the crystal conducts best. That polarisation's ε₁ first rises through zero at 1.56 eV, but with an ε₂ of 19 that is too damped to count as a plasmon. The lowest zero that is sharp, or has little loss, is the plasmon at 12.35 eV.", "Up to 8 eV, the mean ε₂ of the transitions between bands has a local peak of 3.8 at 7.1 eV. For light polarised along c, the ε₂ of the transitions between bands is already over 1 at 0.3 eV, the lowest energy that is looked at, so no onset is given. A clear window, in which it stays under 1 just above the plasmon, is looked for only where the plasmon lies under 5 eV.", "The absorption of a small sphere of it in water has no strong, clear peak between 0.5 and 5 eV, but rises to 79 μm² per μm³ by 5 eV. The sphere's plasmon needs ε₁ near −3.5 and a small ε₂.", "From 1.57 eV to 1.76 eV, ε₁ is negative for one polarisation and positive for another, and that is the widest of several such stretches. But to count as hyperbolic it has to be larger in size than ε₂ in both, and no such range is 0.05 eV wide. Within that stretch it comes nearest at 1.67 eV, where ε is −3.4 + 23i across c and 3.2 + 22i along c."]}, "run_times": {"this_property": ["r²SCAN single point with independent-particle optics (9 atoms, 396 k-points, 165 bands, k·p interpolation between the k-points): 94 s on 4 vCPUs (AMD EPYC)."]}}